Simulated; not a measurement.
{"material": "amorphous Ta₀.₇Zr₀.₃O₂.₃₅ on Si", "family": "amorphous insulators on silicon, germanium and other cubic channels", "design": {"channel": "Si", "host": "Ta", "guest": "Zr", "share": 0.3, "nitrogen": 0}, "what": "one cell of amorphous Ta₀.₇Zr₀.₃O₂.₃₅", "formula": "Ta20Zr9O68", "method": "Quenched from the melt with the learned potential PET-MAD, which also gave the vibrations, and relaxed with its cell in r²SCAN (our DFT code). The gap with vibrations is from one snapshot, so its difference from the gap at rest is noisy. A gap is at Γ. It passes over one filled level for every 20 anions, and up to as many empty ones that are spread over fewer than ten atoms. The optical permittivity is from r²SCAN in VASP.", "check_against_measurements": {"summary": "This method failed its check, against internal photoemission from one group on 12 channels and photoemission from seven groups on silicon. Between channels, a change in the insulator's conduction edge over the channel's valence edge was 0.68 eV off (root mean square), where 0.5 was allowed and predicting no change gives 0.70. A change of insulator was 0.69 eV off for electrons, against 0.64, and 0.87 for holes, against 0.92. Without silica, both were about twice as far off as predicting no change. Against internal photoemission, the conduction edges of insulators other than silica lay 0.5 eV too low on silicon, on average, and 0.5 eV too high on germanium. Barriers for holes were 0.7 eV too high on average, and Al₂O₃'s and HfO₂'s on silicon 0.9 to 2.3 eV too high. Nine of the alloy channels weren't compared, SiGe among them. The channel's gap, which the barrier for electrons subtracts, is unchecked, as are the density, the permittivity and the bonds.", "properties": {}}, "caveats": ["By our own rule, a cell is partly crystallised if its cations' strongest Bragg peak is over half a perfect crystal's. Glassy ones have 0.15 to 0.4 of it, and some lie between.", "The hybrid's gaps of these glasses can miss those of real films by about 2 eV either way. Silica's is 9.9 eV against a measured 8.9 (Afanas'ev and Stesmans, 2000)."], "quench_ps": 14.1, "partly_crystallised": false, "density_g_cm3": 6.332, "optical_permittivity_zz": 3.916, "gap_ev": {"r2scan": 3.974, "hse06": 5.038, "dielectric_dependent_pbe0": 5.855, "dielectric_dependent_pbe0_with_vibrations": 5.74}, "cations": {"Ta": {"anions_around": 5.8, "median_bond_angstrom": 1.967}, "Zr": {"anions_around": 6.222, "median_bond_angstrom": 2.114}}, "largest_force_left_ev_angstrom": 0.239, "structure_from_learned_potential": {"lattice_angstrom": [[11.382, 0.0, 0.0], [0.0, 11.382, 0.0], [0.0, 0.0, 11.382]], "sites_fractional": [["O", 0.4144, 0.9226, 0.8138], ["Ta", 0.3659, 0.3097, 0.6812], ["Ta", 0.2613, 0.5794, 0.5385], ["Ta", 0.6145, 0.7306, 0.6353], ["O", 0.5167, 0.8383, 0.5381], ["O", 0.591, 0.3823, 0.4074], ["O", 0.2891, 0.2291, 0.5687], ["Ta", 0.3709, 0.8614, 0.6648], ["O", 0.7148, 0.6095, 0.7016], ["Zr", 0.3953, 0.0651, 0.9115], ["O", 0.7624, 0.5386, 0.0915], ["O", 0.7183, 0.8793, 0.1053], ["Ta", 0.0308, 0.0868, 0.1937], ["O", 0.2324, 0.4098, 0.0273], ["O", 0.4013, 0.9668, 0.3532], ["O", 0.887, 0.5784, 0.5256], ["O", 0.0822, 0.5843, 0.9237], ["Zr", 0.7174, 0.1519, 0.9288], ["O", 0.5305, 0.3085, 0.6421], ["O", 0.8959, 0.042, 0.5932], ["O", 0.6551, 0.0496, 0.5611], ["Ta", 0.8719, 0.5696, 0.715], ["O", 0.1358, 0.7758, 0.1744], ["Zr", 0.3052, 0.0957, 0.4445], ["O", 0.36, 0.4731, 0.6128], ["Zr", 0.6259, 0.2444, 0.5163], ["Ta", 0.9144, 0.1378, 0.4537], ["O", 0.0282, 0.0157, 0.0388], ["O", 0.1696, 0.6854, 0.3903], ["O", 0.0172, 0.5588, 0.1662], ["O", 0.9361, 0.4323, 0.3466], ["O", 0.9745, 0.8206, 0.429], ["O", 0.5792, 0.608, 0.2559], ["O", 0.6486, 0.2999, 0.0073], ["Zr", 0.8821, 0.91, 0.0079], ["Zr", 0.2826, 0.3005, 0.1726], ["O", 0.2435, 0.3735, 0.7837], ["O", 0.6339, 0.9174, 0.3164], ["O", 0.3481, 0.87, 0.076], ["Ta", 0.5366, 0.9729, 0.4386], ["O", 0.5509, 0.7144, 0.0279], ["O", 0.8162, 0.9924, 0.8602], ["O", 0.2036, 0.8499, 0.7157], ["Ta", 0.0093, 0.3683, 0.2067], ["Ta", 0.9747, 0.4058, 0.5074], ["Zr", 0.1248, 0.867, 0.3505], ["Ta", 0.3888, 0.7149, 0.0227], ["O", 0.116, 0.4875, 0.5218], ["O", 0.3516, 0.5406, 0.3914], ["Ta", 0.5378, 0.2373, 0.1101], ["O", 0.3831, 0.1862, 0.0638], ["O", 0.029, 0.0446, 0.3646], ["O", 0.7412, 0.787, 0.5161], ["O", 0.6866, 0.8656, 0.7149], ["O", 0.5671, 0.0873, 0.9762], ["Zr", 0.1805, 0.6102, 0.2348], ["Zr", 0.6937, 0.6941, 0.1358], ["O", 0.8007, 0.6989, 0.2821], ["O", 0.3342, 0.6302, 0.1495], ["O", 0.6205, 0.1381, 0.2095], ["O", 0.4804, 0.7309, 0.725], ["O", 0.3627, 0.5817, 0.9125], ["O", 0.2302, 0.0236, 0.9498], ["Ta", 0.7379, 0.0099, 0.2165], ["O", 0.9217, 0.417, 0.6684], ["Ta", 0.5205, 0.5282, 0.3821], ["O", 0.9343, 0.385, 0.0623], ["O", 0.4592, 0.3547, 0.194], ["O", 0.8629, 0.7252, 0.0288], ["O", 0.2381, 0.764, 0.9331], ["O", 0.864, 0.5221, 0.8699], ["O", 0.0403, 0.837, 0.9292], ["O", 0.7889, 0.0734, 0.3657], ["O", 0.2045, 0.9535, 0.4692], ["O", 0.3942, 0.1939, 0.7999], ["O", 0.0369, 0.2538, 0.495], ["Ta", 0.1205, 0.738, 0.8036], ["Ta", 0.7609, 0.0123, 0.6885], ["Ta", 0.9117, 0.5588, 0.0286], ["O", 0.3178, 0.7277, 0.5638], ["O", 0.9669, 0.7053, 0.7302], ["O", 0.8044, 0.0921, 0.0695], ["O", 0.1671, 0.422, 0.2545], ["O", 0.1682, 0.9886, 0.2039], ["O", 0.5746, 0.6115, 0.509], ["O", 0.9385, 0.2201, 0.2695], ["Ta", 0.8542, 0.7145, 0.4318], ["Ta", 0.1756, 0.8977, 0.0384], ["O", 0.3955, 0.0052, 0.5893], ["Ta", 0.2249, 0.4957, 0.8914], ["O", 0.5025, 0.1455, 0.4358], ["O", 0.1078, 0.2315, 0.1376], ["O", 0.8108, 0.2697, 0.4992], ["O", 0.2727, 0.1986, 0.3096], ["O", 0.1944, 0.6076, 0.7254], ["O", 0.7151, 0.1598, 0.7501], ["O", 0.9038, 0.956, 0.2026]]}, "structure_after_r2scan": {"lattice_angstrom": [[12.231, -0.088, -0.276], [-0.088, 10.703, 0.163], [-0.276, 0.163, 11.083]], "sites_fractional": [["O", 0.3913, 0.8537, 0.8595], ["Ta", 0.3849, 0.3066, 0.6898], ["Ta", 0.2478, 0.5489, 0.4729], ["Ta", 0.6211, 0.7108, 0.5935], ["O", 0.5702, 0.8466, 0.487], ["O", 0.6218, 0.3725, 0.4171], ["O", 0.3116, 0.1824, 0.6132], ["Ta", 0.3519, 0.7907, 0.6892], ["O", 0.7275, 0.6046, 0.691], ["Zr", 0.3758, 0.0315, 0.9124], ["O", 0.7064, 0.6115, 0.0401], ["O", 0.7526, 0.887, 0.0772], ["Ta", 0.0364, 0.1106, 0.1931], ["O", 0.2476, 0.4751, 0.0797], ["O", 0.4263, 0.9775, 0.3453], ["O", 0.8805, 0.5459, 0.5501], ["O", 0.118, 0.5476, 0.8857], ["Zr", 0.6078, 0.1899, 0.8911], ["O", 0.5374, 0.3264, 0.661], ["O", 0.897, 0.0194, 0.578], ["O", 0.6867, 0.0563, 0.5244], ["Ta", 0.8737, 0.5583, 0.7325], ["O", 0.1034, 0.8025, 0.1664], ["Zr", 0.3321, 0.0688, 0.4667], ["O", 0.3289, 0.4371, 0.5886], ["Zr", 0.638, 0.2404, 0.5486], ["Ta", 0.9034, 0.1345, 0.4413], ["O", 0.0414, 0.0443, 0.0293], ["O", 0.1798, 0.6794, 0.3577], ["O", 0.0221, 0.5569, 0.1292], ["O", 0.9471, 0.4696, 0.3685], ["O", 0.9727, 0.7689, 0.4136], ["O", 0.5816, 0.5992, 0.2565], ["O", 0.5582, 0.3219, 0.9993], ["Zr", 0.9068, 0.9173, 0.988], ["Zr", 0.2827, 0.335, 0.2279], ["O", 0.3138, 0.362, 0.8323], ["O", 0.6507, 0.9057, 0.266], ["O", 0.3327, 0.925, 0.0718], ["Ta", 0.5713, 0.9933, 0.3923], ["O", 0.537, 0.7893, 0.0685], ["O", 0.8469, 0.9841, 0.8334], ["O", 0.1918, 0.8313, 0.7142], ["Ta", 0.0044, 0.4002, 0.2232], ["Ta", 0.9801, 0.3931, 0.5411], ["Zr", 0.11, 0.8612, 0.3472], ["Ta", 0.3923, 0.7526, 0.0356], ["O", 0.1136, 0.4872, 0.5419], ["O", 0.3553, 0.4917, 0.3604], ["Ta", 0.4999, 0.2271, 0.1273], ["O", 0.349, 0.211, 0.1017], ["O", 0.0093, 0.0229, 0.3505], ["O", 0.7413, 0.7082, 0.4559], ["O", 0.7084, 0.8514, 0.6759], ["O", 0.518, 0.0808, 0.0125], ["Zr", 0.1793, 0.6291, 0.177], ["Zr", 0.6687, 0.7336, 0.1653], ["O", 0.8254, 0.6483, 0.2306], ["O", 0.3393, 0.6911, 0.1796], ["O", 0.5959, 0.1303, 0.2373], ["O", 0.5006, 0.7211, 0.6918], ["O", 0.4008, 0.5955, 0.9609], ["O", 0.2186, 0.0441, 0.9151], ["Ta", 0.7327, 0.0383, 0.1688], ["O", 0.9466, 0.4004, 0.706], ["Ta", 0.5191, 0.4901, 0.3617], ["O", 0.8704, 0.4055, 0.1297], ["O", 0.4636, 0.3568, 0.2354], ["O", 0.9041, 0.732, 0.002], ["O", 0.2162, 0.746, 0.9864], ["O", 0.8534, 0.5041, 0.8933], ["O", 0.0597, 0.8598, 0.9127], ["O", 0.7899, 0.0876, 0.328], ["O", 0.2127, 0.944, 0.4519], ["O", 0.4526, 0.165, 0.8096], ["O", 0.0314, 0.2355, 0.506], ["Ta", 0.1227, 0.7242, 0.8239], ["Ta", 0.7749, 0.0042, 0.6781], ["Ta", 0.8536, 0.5726, 0.0503], ["O", 0.3063, 0.6852, 0.5516], ["O", 0.978, 0.6873, 0.7433], ["O", 0.718, 0.143, 0.0277], ["O", 0.158, 0.4553, 0.2926], ["O", 0.1676, 0.0133, 0.2055], ["O", 0.5423, 0.5847, 0.5012], ["O", 0.9521, 0.235, 0.2862], ["Ta", 0.8669, 0.6475, 0.3994], ["Ta", 0.1712, 0.9285, 0.0383], ["O", 0.3825, 0.9395, 0.6159], ["Ta", 0.2704, 0.5058, 0.9088], ["O", 0.5078, 0.1457, 0.4745], ["O", 0.1061, 0.2725, 0.1548], ["O", 0.8266, 0.2716, 0.5104], ["O", 0.276, 0.212, 0.3561], ["O", 0.2696, 0.6372, 0.7826], ["O", 0.6948, 0.1509, 0.7347], ["O", 0.8908, 0.0356, 0.1453]]}, "run_times": ["r²SCAN and HSE06 on the channel's crystal in our DFT code (8 atoms): 26 s on 16 vCPUs (Intel Xeon).", "melt, quench and vibrations of the glass with PET-MAD, 6 runs (97 atoms): 1,960 to 2,048 s each on 4 vCPUs (AMD EPYC).", "r²SCAN relaxation of the glass in our DFT code, 6 runs (97 atoms): 258 to 1,275 s each on 16 vCPUs (AMD EPYC, Intel Xeon).", "levels of the glass in our DFT code, once with HSE06 and twice with dielectric-dependent PBE0, 6 runs (97 atoms): 197 to 772 s each on 16 vCPUs (AMD EPYC, Intel Xeon).", "melt and quench of the insulator on the channel with PET-MAD, 10 runs (218 atoms): 701 to 1,344 s each on 16 vCPUs (AMD EPYC, Intel Xeon).", "r²SCAN relaxation of the stack in our DFT code, 10 runs (218 atoms): 162 to 527 s each on 16 vCPUs (AMD EPYC, Intel Xeon)."]}